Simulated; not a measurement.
{"formula": "MoBr4", "space_group": "Cmc2_1", "property": "orbital make-up of the electronic states", "method": {"name": "r²SCAN+U+rVV10 (U = 2.7 eV on Mo), with Löwdin's projections of the states", "program": "our DFT code", "known_error": "In our tests on eleven compounds of Cr to Ni, VASP's U, which acts on other orbitals than our DFT code's, gave the d states 1 to 9 points more of the valence edge, in one made the lowest empty state another band's, and moved the d states' centre up by up to 0.4 eV and the anion's p down by up to 0.6 in the five where those were compared, while another choice of orbitals often changes a share by 10 to 60% of itself."}, "notes": ["Our DFT code projects the states on free atoms' orbitals, made orthogonal by Löwdin's method, and our own script averages over energy, so counts and shares are approximate.", "A shell's centre is the mean energy of the middle 80% of its filled states, over all its element's atoms, and its marks are the means around their 10% and 90% points. Its count includes its share of the bonds, so a formally empty shell has one too.", "Energies are from the valence-band top, and states are counted down to −17 eV. A shell may have gaps between its marks, so its centre is a mean and needn't be a level. Weight in a distant band can pull a mark far out, and the centre too.", "The U lowers the filled states of the shell that it acts on and raises the empty ones, so these figures depend on its size.", "The shares of the highest filled and the lowest empty state are means over any states that are degenerate with them. Those within 0.3 eV can differ, since a flatter band nearby can outweigh that state.", "The rest of the states lies in shells that aren't named, such as most elements' outer s, or in no orbital, as between the atoms. Most metals' empty p shells aren't projected on, so their neighbours' counts and shares take in part of that weight.", "These states are calculated without spin–orbit coupling, which would split Br 4p.", "The remaining notes are on the crystal's structure and ground state.", "r²SCAN+U+rVV10 can choose the wrong magnetic order, or give one to a crystal that really has none.", "With a U, an order of the d orbitals can distort a crystal far more than it really does."], "caution": "The crystal's structure or ground state is in some doubt; see the notes after the results.", "values": {"filled_shells": {"Mo 4d": {"electrons_per_atom": 4.6, "centre_eV": -3.37, "lower_mark_eV": null, "upper_mark_eV": -1.1}, "Br 4p": {"electrons_per_atom": 5.2, "centre_eV": -2.35, "lower_mark_eV": -4.2, "upper_mark_eV": -0.7}}, "shares_within_0.3_eV_of_the_valence_band_top_percent": {"Br 4p": 75, "Mo 4d": 24, "the rest": 1}, "shares_within_0.3_eV_of_the_conduction_band_bottom_percent": {"Br 4p": 56, "Mo 4d": 42, "the rest": 1}, "shares_of_the_highest_filled_state_percent": {"Br 4p": 69, "Mo 4d": 31, "the rest": 1}, "shares_of_the_lowest_empty_state_percent": {"Br 4p": 61, "Mo 4d": 38, "the rest": 2}, "other_spins_edge_below_the_valence_band_top_eV": 0.41, "other_spins_edge_above_the_conduction_band_bottom_eV": 1.99, "top_and_bottom_have_opposite_spins": false}, "structure": {"cell": {"a": 7.525, "b": 12.089, "c": 12.777}, "sites": [["Mo", "4a", 0, 0.1274, 0.7603], ["Mo", "4a", 0, 0.373, 0.2605], ["Br", "4a", 0, 0.004, 0.9167], ["Br", "4a", 0, 0.2511, 0.6041], ["Br", "4a", 0, 0.2518, 0.1043], ["Br", "4a", 0, 0.4978, 0.4144], ["Br", "8b", 0.2479, 0.2531, 0.3458], ["Br", "8b", 0.2492, 0.4928, 0.1747]], "relaxed_in": "r²SCAN+U+rVV10 (U = 2.7 eV on Mo)", "starting_structure": "a calculated one from the Open Quantum Materials Database"}, "ground_state": {"method": "r²SCAN+U+rVV10", "program": "our DFT code", "energy_above_hull_meV_per_atom": 104, "magnetic_order": "ferromagnetic", "kind_of_order_is_decided_in_this_method": false}, "notes_on_the_results": {"notes": ["Part of Mo 4d lies far down, among the s bands, which pull its lower mark down to −6.7 eV, so that isn't given as a value.", "The remaining notes are on the crystal's structure and ground state.", "The crystal's structure is within 0.1 Å of space group Pmc2_1.", "Another structure of this formula, one built by analogy with a form of MoCl₄, in space group P2/c, lies 23 meV per atom below the crystal.", "The magnetic order is undecided, since the lowest states are too close to rank with confidence.", "The gap depends on the order: in r²SCAN+U+rVV10 and on the same k-points, another state, with opposed spins and no net moment, has a gap of 0.27 eV.", "The electrons with a U may settle in several states, and this is the lowest that a search found in this cell.", "A U works against bonds between atoms of Mo or W, and favours moments in their place. In this crystal, atoms of Mo or W have moments, and their polyhedra share edges or faces. Not all such neighbours really bond. But if these do, their moments, their couplings and the gap may be false, and a form with shorter bonds may be more stable.", "The gap in r²SCAN+U+rVV10 may be too narrow, but a U on Mo or W can also open a gap in a crystal that is really a metal."]}, "run_times": {"this_property": ["Our DFT code, r²SCAN+U+rVV10 single point with density of states (20 atoms, 108 k-points, 405-point k-mesh for the density of states, spin-polarised): 20 min on 16 vCPUs (Intel Xeon)."]}}